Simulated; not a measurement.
{"formula": "K2ReO4", "space_group": "C2/m", "property": "effective masses", "method": {"name": "r²SCAN without spin–orbit coupling or phonons, as the bare bands' conductivity masses, averaged over each edge's carriers at 300 K", "program": "The DFT code and BoltzTraP2 26.3.1"}, "notes": ["A carrier's mass is the harmonic mean over directions.", "The distance to the next band is the least at one k-point, among the states within 0.1 eV of the edge.", "The masses are averaged over magnetic domains.", "Spin–orbit coupling on its heavy atoms can change the masses markedly.", "The moments are held in their order, which a real crystal may have lost at 300 K. Another order, even of nearly the same energy, can halve or double a heavy mass.", "The remaining notes are on the crystal's structure and ground state.", "r²SCAN can choose the wrong magnetic order, or give one to a crystal that really has none."], "caution": "Some of these results are doubtful; see the notes after them.", "values": {"electron_mass_mₑ": 7.0, "electron_masses_by_direction_mₑ": {"at 13° from the normal to the bc plane": 3.4, "at 13° from c": 13, "along b": 18}, "electron_density_of_states_mass_mₑ": 7.0, "effective_density_of_conduction_states_at_300_K_per_cm3": 4.7e+20, "distance_to_the_next_conduction_band_of_its_spin_eV": 0.0, "hole_mass_mₑ": 9.8, "hole_masses_by_direction_mₑ": {"at 14° from a": 6.6, "along b": 12, "at 14° from the normal to the ab plane": 14}, "hole_density_of_states_mass_mₑ": 8.7, "effective_density_of_valence_states_at_300_K_per_cm3": 6.5e+20, "distance_to_the_next_valence_band_of_its_spin_eV": 0.0}, "structure": {"cell": {"a": 12.606, "b": 6.147, "c": 7.409, "beta": 117.34}, "sites": [["K", "4i", 0.0115, 0, 0.235], ["K", "4i", 0.3448, 0, 0.2523], ["Re", "4i", 0.3226, 0, 0.769], ["O", "4i", 0.1632, 0, 0.6391], ["O", "4i", 0.4209, 0, 0.6566], ["O", "8j", 0.1464, 0.2474, 0.1002]], "relaxed_in": "r²SCAN", "starting_structure": "a calculated one, made by putting other elements into a structure from the Materials Project or the Crystallography Open Database and relaxing it with the learned potential PET-OMat"}, "ground_state": {"method": "r²SCAN", "program": "dft", "energy_above_hull_meV_per_atom": 33, "magnetic_order": "antiferromagnetic"}, "notes_on_the_results": {"notes": ["The gap of these bands, 1.14 eV, is well under HSE06's, 2.19, so their edges may be other states than the real ones, or have other shapes.", "The magnetic cell is twice as large as the crystal's primitive cell. That folds the bands, so the next band can be the same one, brought from another wavevector.", "The remaining notes are on the crystal's structure and ground state.", "Where a spin is spread over several atoms, as here, the gap in r²SCAN was typically about half of HSE06's in our tests."], "on_the_method": {"known_error": "We have no test on magnets or on bands as narrow as its electrons' and holes', whose masses depend strongly on the functional, and whose real carriers often hop as small polarons."}}, "run_times": {"this_property": ["r²SCAN single point with band energies, 5 runs (28 atoms, 90 k-points, spin-polarised): from 84 s (bands at 61 k-points) to 2.5 min (bands at 320 k-points) on 16 vCPUs (Intel Xeon), summing to 9.6 min.", "BoltzTraP2, band interpolation and Boltzmann transport (28 atoms, 16 bands, 427 irreducible k-points): 6 s on 4 vCPUs (AMD EPYC).", "Together these used 2.6 vCPU-hours."]}}